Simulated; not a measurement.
{"material": "amorphous Al₀.₉Hf₀.₁O₁.₅₅ on GaN", "family": "amorphous insulators on GaN and silicon carbide", "design": {"channel": "GaN", "host": "Al", "guest": "Hf", "share": 0.1, "nitrogen": 0}, "what": "band alignment of amorphous Al₀.₉Hf₀.₁O₁.₅₅ on GaN(0001)", "method": "The line-up is the mean of 10 stacks in r²SCAN, and the insulator's edges are the median of 6 vibrating cells in dielectric-dependent PBE0. All were quenched with the learned potential PET-MAD. The channel's edges are HSE06's, with spin–orbit coupling. The code is our DFT code, but for the channel's lattice and spin–orbit shift and the permittivity, which are VASP's. The interfaces are abrupt, with no interlayer. A stack has a gap if r²SCAN gives it over 0.3 eV at its one k-point. The others are averaged in, and the barriers are unsound if they are the majority. VASP is version 6.6.1, in our patched build r9 for the channel, and our patched build r10 for the permittivity. Stacks and cells of the glass are tested by their structures, with limits of our own, and those that fail are left out of the means. A stack fails if no chain of bonds leads through its insulator, if it holds a molecule of N₂, or if it partly crystallised. A cell of the glass fails for either of the last two reasons, and also counts as partly crystallised if neighbouring cations' bond-order vectors q₆ overlap by over 0.5 on average. One with a bond between two anions is also run in r²SCAN on 2×2×2 k-points, and fails unless it has a gap of at least 0.5 eV there. Any that fail several tests are counted under only one. The method's own check against measurements was made without these tests. PET-MAD gives forces in two ways, as the gradient of its energy and by a quicker direct prediction, which needn't agree with it. The glass alone was quenched with the gradient. The stacks, and the glasses in the method's own check against measurements, were quenched with the direct forces. On average, the middles of the stacks' films are 89% as dense as the glass. The optical permittivity is from r²SCAN in VASP.", "check_against_measurements": {"summary": "Barriers for holes were compared with 18 photoemission values from three groups, mostly of simple oxides on GaN. A change of insulator within one group's values was 0.63 eV off, against 1.03 eV for predicting no change, but among the metal oxides alone it was hardly better than predicting no change. Barriers for electrons failed the same check (1.6 eV off, no better than no change), and oxynitrides, the interface's own dipole and the other properties are unchecked.", "properties": {"barrier for holes": {"bar": "missed, with an error in a change of 0.63 eV, where 0.5 was allowed and predicting no change gives 1.03", "least_change_taken_as_resolved": "0.65 eV"}}, "failed": {"barrier for electrons": "an error in a change of 1.63 eV, against a bar of 0.50 and 1.60 for predicting no change"}}, "known_limit": "Against 12 measured cases on GaN and SiC, ten of this method's conduction edges were within about 0.8 eV, as often high as low. MgO's was about 3 eV too low, and that of an oxide of Al and Ti 1.5 eV too high. So a change in the barrier for electrons between insulators was no better than predicting none.", "caveats": ["By our own rule, a cell is partly crystallised if its cations' strongest Bragg peak is over half a perfect crystal's. Glassy ones have 0.15 to 0.4 of it, and some lie between.", "The hybrid's gaps of these glasses can miss those of real films by about 2 eV either way. Silica's is 9.9 eV against a measured 8.9 (Afanas'ev and Stesmans, 2000), and MgO's barriers on GaN are 2.3 eV for holes and 0.1 for electrons, against a measured 1.2 and 2.8 (Supardan and colleagues, 2019)."], "against_photoemission": "This very pair wasn't compared. In the check's Al₂O₃ on GaN, the insulator's conduction edge over the channel's valence edge is 0.13 eV above the median of 3 series of measurements (whose values span 0.8 eV), and the barrier for holes is within 0.1 eV of the median of 2 series of measurements (whose values span 0.8 eV). This design may miss by another amount.", "percent_of_stacks_with_a_gap": 100.0, "channel_gap_ev": 3.154, "values": {"electron_barrier_ev": 2.395, "hole_barrier_ev": 1.448, "insulator_gap_ev": 6.997, "density_g_cm3": 3.883, "optical_permittivity": 2.891}, "standard_errors_of_sampling": {"electron_barrier_ev": 0.085, "hole_barrier_ev": 0.103, "insulator_gap_ev": 0.044, "density_g_cm3": 0.053, "optical_permittivity": 0.033}, "tests_of_the_structures": {"stacks": {"calculated": 10, "passed": 10}, "cells_of_the_glass": {"calculated": 6, "passed": 6}}, "definitions": "The barrier for holes is the channel's valence edge less the insulator's, and that for electrons is the insulator's conduction edge less the channel's. By our own rule, the glass's valence edge passes over one filled level for every 20 anions, which in oxides usually puts it 0.2 to 0.7 eV under the highest, and with nitrogen can put it further. Its conduction edge passes over up to as many empty levels that are spread over fewer than ten atoms.", "run_times": ["r²SCAN and HSE06 on the channel's crystal in our DFT code (4 atoms): 11 s on 16 vCPUs (Intel Xeon).", "melt and quench of the insulator on the channel with PET-MAD, 10 runs (302 atoms): 782 to 4,257 s each on 16 vCPUs (AMD EPYC, Intel Xeon).", "r²SCAN relaxation of the stack in our DFT code, 10 runs (392 atoms): 305 to 552 s each on 16 vCPUs (AMD EPYC, Intel Xeon).", "melt, quench and vibrations of the glass with PET-MAD, on its energy's gradient, 6 runs (120 atoms): 5,559 to 5,728 s each on 4 vCPUs (AMD EPYC).", "r²SCAN relaxation of the glass in our DFT code, 6 runs (120 atoms): 136 to 316 s each on 16 vCPUs (AMD EPYC, Intel Xeon).", "levels of the glass in our DFT code, once with HSE06 and twice with dielectric-dependent PBE0, 6 runs (120 atoms): 265 to 451 s each on 16 vCPUs (AMD EPYC, Intel Xeon)."]}